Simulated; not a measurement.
{"formula": "Sr2Pt", "space_group": "P-62m", "property": "electric field gradients and quadrupole couplings", "method": {"name": "r²SCAN", "program": "dft", "known_error": "These runs use's own PAW data, which differ from the ground state's."}, "notes": ["The gradients are for atoms at rest. Vzz is the tensor's principal value of largest size. A coupling is the size of eQVzz/h, for the isotope's tabulated quadrupole moment Q (Stone, IAEA, INDC(NDS)-0833, 2021). A site's number counts its element's sites in the structure's order.", "Spin–orbit coupling is left out, which can move the gradients at and beside Pt. In our tests it moved some heavy elements' by next to nothing, and Bi's in Bi₂Se₃ by over half."], "caution": "Some of these results are doubtful; see the notes after them.", "values": {"sites": {"Sr1": {"Vzz_1e21_V_per_m2": -3.29, "asymmetry": 0.82, "isotope": "87Sr", "quadrupole_coupling_size_MHz": 24.2, "highest_NQR_line_MHz": 3.81}, "Sr2": {"Vzz_1e21_V_per_m2": 0.96, "asymmetry": 0.38, "isotope": "87Sr", "quadrupole_coupling_size_MHz": 7.11, "highest_NQR_line_MHz": 1.17}, "Pt1": {"Vzz_1e21_V_per_m2": 15.4, "asymmetry": 0.0, "Vzz_axis": "along c"}, "Pt2": {"Vzz_1e21_V_per_m2": -3.21, "asymmetry": 0.0, "Vzz_axis": "along c"}}}, "structure": {"cell": {"a": 8.269, "c": 4.695}, "sites": [["Sr", "3f", 0.4111, 0, 0], ["Sr", "3g", 0.7418, 0, 0.5], ["Pt", "1a", 0, 0, 0], ["Pt", "2d", "1/3", "2/3", 0.5]], "relaxed_in": "r²SCAN", "starting_structure": "a calculated one from the Alexandria database"}, "ground_state": {"method": "r²SCAN", "program": "dft", "energy_above_hull_meV_per_atom": 50, "magnetic_order": "none"}, "notes_on_the_results": {"notes": ["By Löwdin's projections in the DFT code, Pt1's d orbitals hold 9.16 electrons, and dxy + dx²−y² − (dxz + dyz)/2 − dz² is +0.01, with z along the axis of Vzz; Pt2's d orbitals hold 9.22 electrons, and dxy + dx²−y² − (dxz + dyz)/2 − dz² is −0.02, with z along the axis of Vzz. These counts move charge from anions to cations, so they compare only between sites with like neighbours, and to about 0.03 electron. A positive imbalance makes Vzz more positive, but uneven p orbitals, which aren't counted, often outweigh it.", "The gradient at Pt1 and Pt2 is what is left of large parts that cancel.", "At Sr1 and Sr2, a coarser mesh of k-points may change the gradient by up to a quarter, or by 0.04 × 10²¹ V/m² where it is small.", "We haven't compared a gradient at Pt1 and Pt2 with measurement, so the known error doesn't cover it.", "Where the asymmetry is near 1, Vzz's sign and axis say little.", "The remaining notes are on the crystal's structure and ground state.", "The crystal lies 50 meV per atom above another structure of this formula, one from Alexandria in space group Fm-3m."]}, "run_times": {"this_property": ["r²SCAN single point with electric field gradients (9 atoms, 1,800 k-points): 3.2 min on 4 vCPUs (Intel Xeon).", "r²SCAN single point with electric field gradients on a coarser k-mesh as a check (9 atoms, 896 k-points): 2.1 min on 4 vCPUs (Intel Xeon).", "r²SCAN single point (9 atoms, 396 k-points): 55 s on 4 vCPUs (Intel Xeon).", "Together these used 25 vCPU-minutes."]}}